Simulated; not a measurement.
{"formula": "Mg2SnSiN4", "space_group": "I-42m", "property": "vacancy", "of": {"defect": "N vacancy", "charge": 0}, "method": {"name": "r²SCAN supercell, relaxed in a fixed cell", "program": "dft", "known_error": "In 25 pure metals the vacancy's energy was 0.3 eV from the measured one on average and up to 1.1 eV off, and five vacancies other than O's in compounds with a gap were 0.2 to 1.1 eV too low; no alloy or metallic compound was checked, and of magnetic compounds only two oxides, whose O vacancies were 0.3 and 0.9 eV too high."}, "notes": ["It is in a supercell of 80 atoms that repeats every 10.1 Å.", "In the compound the chemical potential of N is at most its element's, and wherever it is lower, the vacancy costs less by as much.", "Only the neutral defect was calculated, though in a crystal with a gap a charged one may cost less.", "The values leave out spin–orbit coupling.", "The remaining notes are on the crystal's structure and ground state.", "The gap in r²SCAN is typically 20 to 30% too narrow, by our tests."], "values": {"formation_energy_with_its_atom_put_in_its_element_eV": 3.29, "the_same_with_no_atom_moved_eV": 3.67, "element_as": "N₂ molecules", "change_of_net_moment_muB": 1.0}, "structure": {"cell": {"a": 4.511, "c": 9.482}, "sites": [["Mg", "4d", 0, 0.5, 0.25], ["Sn", "2a", 0, 0, 0], ["Si", "2b", 0, 0, 0.5], ["N", "8i", 0.2196, 0.2196, 0.3866]], "relaxed_in": "r²SCAN", "starting_structure": "a calculated one from the Alexandria database"}, "ground_state": {"method": "r²SCAN", "program": "dft", "energy_above_hull_meV_per_atom": 74, "magnetic_order": "none"}, "notes_on_the_results": {"notes": ["Relaxing moves the nearest atoms: 1 Si by 0.15 Å outwards; 2 Mg by 0.01 Å outwards; 1 Sn by 0.13 Å inwards.", "The crystal's gap in r²SCAN is 1.82 eV, and the vacancy leaves 1.0 electrons in levels about 0.3 eV under the conduction band. In so small a cell, the vacancy's energy can lie 0.5 eV from a lone one's.", "A learned potential (PET-OMat) gave DFT its first guess, and found no other low minimum by pushing the atoms around this vacancy."]}, "run_times": {"this_property": ["The learned potential PET-OMat, relaxations of a supercell with a vacancy (79 atoms, 1 defect position): 39 s on 16 vCPUs (AMD EPYC).", "r²SCAN relaxation in a fixed cell, 3 runs (8 k-points): from 27 s (80 atoms, 5 steps) to 64 s (79 atoms, spin-polarised, 6 steps) on 16 vCPUs (Intel Xeon), summing to 2.4 min.", "r²SCAN single point, 4 runs (79 atoms, spin-polarised): from 32 s (8 k-points) to 2.2 min (18 k-points) on 16 vCPUs (Intel Xeon), summing to 4.4 min.", "r²SCAN single point, 2 runs (8 atoms): 4 s (80 k-points) and 7 s (180 k-points) on 4 vCPUs (AMD EPYC).", "Together these used 2.0 vCPU-hours.", "Its runs, timed or not, include those on the perfect crystal, but not any shared ones behind its element's energy."]}}